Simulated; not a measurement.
{"formula": "Nb3Mo2Ru", "space_group": "P4/mmm", "property": "plasma frequency and Fermi velocity", "method": {"name": "r²SCAN", "program": "The DFT code and BoltzTraP2 26.3.1", "known_error": "In our tests on 28 metals, its plasma frequencies missed the measured ones by 13% in the median and were mostly too high, most of all in the magnets Fe and FeSn, at 1.7 and 2.6 times the measured."}, "notes": ["BoltzTraP2 interpolated the bands from 9000 irreducible k-points. The sums over the Fermi surface are at 300 K, without spin–orbit coupling. The plasma frequency is Drude's, unscreened. All electrons are taken to have one mean free path λ, which isn't calculated. Correlations that make electrons heavier are left out."], "caution": "The crystal's structure or ground state is in some doubt; see the notes after the results.", "values": {"plasma_frequency_eV": 5.62, "rms_fermi_velocity_1e5_m_per_s": 5.03, "resistivity_times_mean_free_path_1e-16_ohm_m2": 9.06, "lowest_plasma_frequency_eV": 4.82, "highest_plasma_frequency_eV": 5.98, "resistivity_times_mean_free_path_along_best_axis_1e-16_ohm_m2": 8.23, "resistivity_times_mean_free_path_along_worst_axis_1e-16_ohm_m2": 11.4}, "structure": {"cell": {"a": 3.199, "c": 9.619}, "sites": [["Nb", "1a", 0, 0, 0], ["Nb", "2g", 0, 0, 0.3327], ["Mo", "2h", 0.5, 0.5, 0.1696], ["Ru", "1d", 0.5, 0.5, 0.5]], "relaxed_in": "r²SCAN", "starting_structure": "a guess, made by putting other elements into a known structure and scaling its cell"}, "ground_state": {"method": "r²SCAN", "program": "dft", "energy_above_hull_meV_per_atom": 23, "magnetic_order": "none"}, "notes_on_the_results": {"notes": ["The plasma frequency is 5.98 eV in the ab plane and 4.82 along c, with a root mean square of 5.62. On their own k-mesh, these sums have 0.78 states per eV and atom at the Fermi level.", "The resistivity times λ is 8.23 × 10⁻¹⁶ Ω m² in the ab plane and 11.4 along c, with a harmonic mean of 9.06.", "The remaining notes are on the crystal's structure and ground state.", "Another structure of this formula, one from Alexandria in space group Cmmm, lies 20 meV per atom below the crystal."]}, "run_times": {"this_property": ["r²SCAN single point with band energies, 7 runs (6 atoms, 432 k-points): from 16 s (bands at 84 k-points) to 48 s (bands at 320 k-points) on 4 vCPUs (Intel Xeon), summing to 3.7 min.", "r²SCAN single point with band energies, 9 runs (6 atoms, 432 k-points): from 6 s (bands at 484 k-points) to 35 s (bands at 1,800 k-points) on 16 vCPUs, summing to 3.0 min.", "BoltzTraP2, band interpolation and Boltzmann transport, 4 runs (6 atoms, 6 bands): from 7 s (84 irreducible k-points) to 21 s (1,265 irreducible k-points) on 4 vCPUs (AMD EPYC), summing to 48 s.", "BoltzTraP2, band interpolation and Boltzmann transport, 2 runs (6 atoms, 6 bands): 64 s (3,388 irreducible k-points) and 8.0 min (9,000 irreducible k-points) on 32 vCPUs (AMD EPYC).", "Together these used 5.9 vCPU-hours."]}}